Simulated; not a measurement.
{"formula": "NbO2F", "space_group": "Amm2", "property": "band gap", "method": {"name": "HSE06, without phonons or spin–orbit coupling, but for the values that name the coupling", "program": "dft", "known_error": "In our tests on 25 oxides of early transition metals to which it gave 2 to 4 eV, HSE06 missed the measured gap, mostly an edge of absorption, by 0.4 eV on average, and was usually too wide."}, "notes": ["Coordinates of k are in the reciprocal axes of the conventional cell."], "values": {"band_gap_eV": 3.17, "gap_type": "indirect", "valence_top_at": "zone-boundary point k = (0.5, 0.5, 0.5)", "conduction_bottom_at": "Γ", "least_direct_gap_eV": 3.57, "least_direct_gap_at": "Γ", "band_gap_with_spin_orbit_eV": 3.16}, "measured": ["Measured on NbO2F (alloy, Pm-3m): band gap 3.2 eV.", "Measured on NbO2F (alloy, Pm-3m): band gap 3.29 eV (UV-vis diffuse reflectance).", "Measured on NbO2F (alloy, Pm-3m): band gap 3.1 eV (diffuse reflectance)."], "structure": {"cell": {"a": 3.932, "b": 7.661, "c": 8.027}, "sites": [["Nb", "2a", 0, 0, 0], ["Nb", "2a", 0, 0, 0.4742], ["O", "2a", 0, 0, 0.2242], ["O", "2b", 0.5, 0, 0.4815], ["O", "4d", 0, 0.2449, 0.9686], ["F", "2a", 0, 0, 0.7271], ["F", "2b", 0.5, 0, 0.9612]], "relaxed_in": "r²SCAN", "starting_structure": "a calculated one from the Materials Project"}, "ground_state": {"method": "r²SCAN", "program": "dft", "energy_above_hull_meV_per_atom": 110, "band_gap_eV": 2.29, "magnetic_order": "none"}, "notes_on_the_results": {"notes": ["The gap with spin–orbit coupling is HSE06's, less the 0.01 eV that the coupling takes from the gap in r²SCAN on this structure.", "The remaining notes are on the crystal's structure and ground state.", "The crystal lies 110 meV per atom above another structure of this formula, one from our own calculations in space group P3_121."]}, "run_times": {"this_property": ["HSE06 single point with band energies (8 atoms, 90 k-points, bands at 4 k-points): 10 s on 16 vCPUs (Intel Xeon).", "r²SCAN+SOC single point with band energies (8 atoms, 72 k-points, with a search for the band edges over many further k-points): 11 s on 16 vCPUs (Intel Xeon).", "Together these used 5.6 vCPU-minutes.", "Of these, the runs added for a study of the band edges with spin–orbit coupling (methods run: r²SCAN+SOC) used 2.9 vCPU-minutes.", "A calculation may also rest on runs that weren't added for it."]}}